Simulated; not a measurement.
{"formula": "AuNb4P2S20", "space_group": "C2/c", "property": "orbital make-up of the electronic states", "method": {"name": "r²SCAN+rVV10, with Löwdin's projections of the states", "program": "our DFT code", "known_error": "In our tests on 61 crystals, our DFT code and VASP agreed within 0.05 eV on a centre and 1 point on a share nine times in ten, but another choice of orbitals often changes a share by 10 to 60% of itself, and typically moves a centre by 0.1 eV, or by 0.3 for an early metal's d and 0.7 for a metal's p."}, "notes": ["Our DFT code projects the states on free atoms' orbitals, made orthogonal by Löwdin's method, and our own script averages over energy, so counts and shares are approximate.", "A shell's centre is the mean energy of the middle 80% of its filled states, over all its element's atoms, and its marks are the means around their 10% and 90% points. Its count includes its share of the bonds, so a formally empty shell has one too.", "Energies are from the Fermi level, and states are counted down to −12 eV, or −17 for Nb 4d, P 3p and S 3p. A shell may have gaps between its marks, so its centre is a mean and needn't be a level. Weight in a distant band can pull a mark far out, and the centre too.", "Densities of states are of both spins, and are converged to about 5%, except beside narrow peaks and in dips. Those at the Fermi level are averaged over about 0.1 eV, so beside a steep edge they take in its tail.", "The rest of the states lies in shells that aren't named, such as most elements' outer s, or in no orbital, as between the atoms. Most metals' empty p shells aren't projected on, so their neighbours' counts and shares take in part of that weight.", "These states are calculated without spin–orbit coupling, which would split Au 5d."], "caution": "The crystal's structure or ground state is in some doubt; see the notes after the results.", "structure": {"cell": {"a": 24.6, "b": 7.557, "c": 13.016, "beta": 93.06}, "sites": [["Au", "4a", 0, 0, 0], ["Nb", "8f", 0.1401, 0.434, 0.2212], ["Nb", "8f", 0.1409, 0.4415, 0.5055], ["P", "8f", 0.1019, 0.1022, 0.3625], ["S", "8f", 0.0457, 0.0927, 0.8591], ["S", "8f", 0.0683, 0.3553, 0.3572], ["S", "8f", 0.0684, 0.3732, 0.0763], ["S", "8f", 0.0692, 0.3748, 0.6354], ["S", "8f", 0.1456, 0.0949, 0.2347], ["S", "8f", 0.1504, 0.1062, 0.4943], ["S", "8f", 0.157, 0.3356, 0.8634], ["S", "8f", 0.211, 0.3621, 0.0989], ["S", "8f", 0.2121, 0.3798, 0.6419], ["S", "8f", 0.212, 0.4588, 0.3704]], "relaxed_in": "r²SCAN+rVV10", "starting_structure": "a calculated one from the Materials Project"}, "values": {"filled_shells": {"Au 5d": {"electrons_per_atom": 9.6, "centre_eV": -3.03, "lower_mark_eV": -5.0, "upper_mark_eV": -1.8}, "Nb 4d": {"electrons_per_atom": 4.0, "centre_eV": null, "lower_mark_eV": null, "upper_mark_eV": -0.7}, "P 3p": {"electrons_per_atom": 2.8, "centre_eV": null, "lower_mark_eV": null, "upper_mark_eV": -4.2}, "S 3p": {"electrons_per_atom": 4.3, "centre_eV": -3.79, "lower_mark_eV": -7.1, "upper_mark_eV": -1.4}}, "states_at_the_fermi_level_per_eV_per_atom": 0.12, "mean_states_per_eV_per_atom_in_ranges_from_the_fermi_level": {"−1.5 to 0 eV": 0.35, "−0.3 to 0 eV": 0.17, "0 to 0.3 eV": 0.12, "0 to 1.5 eV": 0.025}, "shares_at_the_fermi_level_percent": {"Nb 4d": 67, "S 3p": 29, "the rest": 4}, "states_at_the_fermi_level_per_eV_per_atom_of_its_element": {"Au 5d": 0.004, "Nb 4d": 0.55, "P 3p": 0.003, "S 3p": 0.047}}, "ground_state": {"method": "r²SCAN+rVV10", "program": "our DFT code", "energy_above_hull_meV_per_atom": 0, "magnetic_order": "ferromagnetic", "kind_of_order_is_decided_in_this_method": false}, "notes_on_the_results": {"notes": ["Part of Nb 4d lies far down, among the s bands, which pull its lower mark down to −10.3 eV, and can pull its centre too, which comes out at −3.61 eV, so neither is given as a value.", "Part of P 3p lies far down, among the s bands, which pull its lower mark down to −13.8 eV, and can pull its centre too, which comes out at −8.48 eV, so neither is given as a value.", "Within 1.5 eV of the Fermi level the density of states, per eV and atom and averaged over about 0.1 eV, is highest (0.65) at −1.10 eV. Unaveraged, it is under 0.002, as in a gap or a very light band, from about +0.28 to +1.52 eV.", "The remaining notes are on the crystal's structure and ground state.", "The magnetic order is undecided, since a rougher run with opposed spins, which are slight within the atomic spheres, ended near or below parallel spins and wasn't followed up. DFT often gives a metal weak moments that the real one lacks, so this one's may not be real.", "The ground state's Fermi level lies about 0.2 eV below a gap of about 1.3 eV, with 2 holes between them for every 54 atoms."]}, "run_times": {"this_property": ["Our DFT code, r²SCAN+rVV10 single point with density of states (54 atoms, 75 k-points, 405-point k-mesh for the density of states, spin-polarised): 14 min on 16 vCPUs (AMD EPYC)."]}}